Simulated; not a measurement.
{"formula": "Al2(PO4)(OH)3", "space_group": "C2/m", "property": "band gap under pressure", "method": {"name": "r²SCAN, from cells of slightly less and more volume with the shape and atoms relaxed, at 0 K", "program": "dft", "known_error": "In our tests of r²SCAN on nine mostly stiff crystals without moments, the gap's dE/d ln V was on average 1.0 eV from the measured one and its dE/dP 7 meV per GPa, though a soft crystal's error per GPa can be many times that."}, "notes": ["The remaining notes are on the crystal's structure and ground state.", "The gap in r²SCAN is typically 20 to 30% too narrow, by our tests."], "caution": "Some of these results are doubtful; see the notes after them.", "values": {"gap_slope_with_pressure_meV_per_GPa": 64.3, "gap_slope_with_log_volume_eV": -6.16, "least_direct_gap_slope_with_log_volume_eV": -5.98, "hydrostatic_bulk_modulus_GPa": 95.7}, "structure": {"cell": {"a": 13.173, "b": 8.016, "c": 5.071, "beta": 112.35}, "sites": [["Al", "4g", 0, 0.1989, 0], ["Al", "4i", 0.1868, 0, 0.9735], ["H", "4i", 0.1309, 0, 0.3977], ["H", "8j", 0.1037, 0.2497, 0.6786], ["P", "4i", 0.3508, 0, 0.6226], ["O", "4i", 0.0864, 0, 0.1949], ["O", "4i", 0.2549, 0, 0.7244], ["O", "4i", 0.3028, 0, 0.2943], ["O", "8j", 0.0801, 0.3423, 0.2855], ["O", "8j", 0.105, 0.1813, 0.8367]], "relaxed_in": "r²SCAN", "starting_structure": "a calculated one from the Materials Project"}, "ground_state": {"method": "r²SCAN", "program": "dft", "energy_above_hull_meV_per_atom": 0, "band_gap_eV": 6.19, "magnetic_order": "none"}, "notes_on_the_results": {"notes": ["With 2% less and more volume (steps of 0.02 in ln V), and the shape and atoms relaxed, the pressure changes by +2.01 and −1.82 GPa, which is a bulk modulus of 95.7 GPa. Each 1% of volume changes a by 0.32%, b by 0.33% and c by 0.41%, and the angles too.", "The r²SCAN gap changes by +118 meV when squeezed and by −128 meV when stretched, so dE/d ln V is −6.16 eV and dE/dP is 64.3 meV per GPa.", "The least direct gap changes by +118 meV when squeezed and by −121 meV when stretched, so its dE/d ln V is −5.98 eV and its dE/dP is 62.5 meV per GPa.", "Its elastic constants didn't settle whether the structure is mechanically stable, and these results are for it with its symmetry kept."]}, "run_times": {"this_property": ["r²SCAN relaxation in a fixed cell, 9 runs (26 atoms, 189 k-points): from 14 s (2 steps) to 34 s (6 steps) on 16 vCPUs (AMD EPYC), summing to 3.4 min.", "r²SCAN single point with band energies, 3 runs (26 atoms, 36 k-points): from 7 s (bands at 52 k-points) to 10 s (bands at 51 k-points) on 16 vCPUs (AMD EPYC), summing to 27 s.", "Together these used 62 vCPU-minutes."]}}